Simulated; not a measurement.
{"property": "core-level binding energies and their shifts (XPS)", "surface": "bare Cu(111)", "species": "CH3I (iodomethane), adsorbed whole. Its I is bonded to 2 Cu of the surface.", "structure_from": "r²SCAN+rVV10 in our DFT code relaxed it, after a search with a learned potential. It's the lowest structure found in which the adsorbate stays whole, and its reactions, which may lead lower, weren't searched for. In that functional it lies at -0.74 eV from the clean slab and the free adsorbate.", "series": ["Core levels after adsorption of compounds of C on bare Cu(111), changing the ligands", "Core levels after adsorption of CH3I on the metals, nitrides and oxides that meet in selective deposition, changing the surface"], "slab": "The slab was cut from the bulk crystal, with 4 atomic layers. The lowest 2 are held at the bulk's places. Here its cell has 64 Cu, C, 3 H and I in all, on 0.88 nm², which makes 1.14 of the added species per nm².", "definition": "A binding energy is the energy that takes one electron out of that atom's core shell, with the other electrons relaxed and the nuclei held, as in the main line of an X-ray photoelectron spectrum (XPS). It counts from the Fermi level. For a shift from a gas, the clean face's work function is added. A shift is this line less the other, so that a positive one is a higher binding energy. Its initial-state part is the change in the depth of the shell's Kohn–Sham level without a hole, and its final-state part is the rest, which is negative where the hole is better screened. Satellites, multiplets and vibrations are left out.", "method": "Plane-wave PAW DFT in VASP 6.6.1, in r²SCAN, RPBE and PBEsol, all on that one structure, with a cutoff of 450 eV, real-space projectors, Gaussian smearing of 0.15 eV, a shifted 4×4 mesh, and the Coulomb kernel cut off across the vacuum. The PAW files are Cu, C, H and I. Each energy is the difference of two self-consistent total energies, with and without the hole (ΔSCF). The hole is spherical and has no spin, and the rest of the core is frozen. The runs have no spin. The electron goes to the Fermi level. Our own classical correction, for a charge and its mirror image with the calculated dipole, takes out the repulsion of the hole's periodic images. Charges are Bader's, from critic2, and count the hole's own. They're only a rough guide to a shift, since a hole makes its atom's basin swell, and the border between two atoms of one element moves easily. So a species' gain of Bader electrons overstates what the hole draws from the slab, most of all where its atom is bonded to the surface. A bond here is a distance within about 0.4 Å of the sum of two covalent radii.", "scale": "The calculation gives only differences, so each functional is made to match one measured line of each element, which no shift depends on: I 3d5/2 at 627.56 eV in HI gas (as given by Beach, 1985); C 1s at 290.84 eV in CH4 gas (as given by Wang and Chong, 2025); Cu 2p3/2 at 932.7 eV from the Fermi level in copper (as given by the X-Ray Data Booklet).", "known_errors": "Our lab check was on faces of metals, clean and with atoms or small molecules. r²SCAN missed 19 measured shifts of the substrate's own top atoms by 0.07 eV on average, or 20% of their mean size (RPBE by 0.06 eV and PBEsol by 0.06 eV), and by 0.1 at most, and had the right sign in 15 of the 15 of 0.2 eV or more. It missed 34 binding energies by 0.20 eV on average, or 0.05% (RPBE by 0.26 eV and PBEsol by 0.27 eV), and by 0.7 at most. In a change of those from one species or surface to another it missed by 0.29 eV, or 23% of the changes' mean size. That met our own marks. It had no case like this one, with such a species on this sort of substrate, so these values' errors may be larger. On the molecules by which we chose the PAW files, r²SCAN's shifts differed on average from those of all-electron PySCF, whose whole core relaxes, by 0.05 eV for I (1%; 3 molecules; 0.32 eV in the final-state part alone), 0.05 eV for C (1%; 10 molecules; 0.03 eV in the final-state part alone) and 0.09 eV for Cu (16%; 3 molecules; 0.10 eV in the final-state part alone). In tests on Al, Cu or Ru, a line moved by 0.02 eV on average and 0.07 at most with the holes twice as far apart, at the same coverage (6 holes, in PBEsol); by 0.01 eV on average and 0.02 at most with a finer k-mesh (6 holes, in PBEsol); by 0.04 eV on average and 0.14 at most with a cutoff of 600 eV and exact projectors (6 holes, in r²SCAN). At the top of a tall species the holes' distance moved one by 0.11 eV. No thicker slab of a metal was tested. No shift of a surface species from a free molecule was checked against measurements, and such a one also has the error of the face's vacuum level. The lines are for this coverage, and include the field of the species in the other cells. In three PBEsol tests outside metals, a quarter of the coverage moved a line by 0.14 to 0.37 eV, or 14 to 27% of the species' change to the vacuum level. A line also depends on its structure: bonds 0.02 Å shorter moved one molecule's Hf 4f by 0.22 eV.", "substrate": {"about": "Its own lines are of a hole in a supercell of 64 atoms of the bulk crystal, at the slab's calculated lattice. The scales' crystals have lattices of their own, so even a pure metal's line can differ a little from the one that sets its scale.", "binding_energy_eV": {"Cu 2p3/2": {"r²SCAN": 932.8, "RPBE": 932.81, "PBEsol": 932.81}}, "clean_face's_work_function_eV": {"r²SCAN": 4.85, "RPBE": 4.61, "PBEsol": 4.92}, "work_function_with_the_species_in_r²SCAN_eV": 3.84}, "lines": [{"line": "I 3d5/2", "atom": "I1", "which_is": "I in CH3I, bonded to C, and to 2 Cu of the surface", "atoms_like_it_with_itself": 1, "bond_lengths_ang": {"C": [2.18], "surface Cu": [2.73, 2.79]}, "height_over_the_clean_face's_outermost_heavy_atom_ang": 2.5, "binding_energy_eV": {"r²SCAN": 620.57, "RPBE": 620.54, "PBEsol": 620.51}, "shifts": [{"from": "free CH3I's I bonded to C", "eV": {"r²SCAN": -1.27, "RPBE": -1.56, "PBEsol": -1.32}, "initial-state_part_in_r²SCAN_eV": 2.11, "final-state_part_in_r²SCAN_eV": -3.38}], "in_r²SCAN": {"bader_charge_without_and_with_the_hole_e": [0.08, 0.26], "species'_gain_of_bader_electrons_with_the_hole": 0.82, "correction_for_the_hole's_images_already_included_eV": 0.0}}, {"line": "C 1s", "atom": "C2", "which_is": "C in CH3I, bonded to 3 H and I", "atoms_like_it_with_itself": 1, "bond_lengths_ang": {"H": [1.08, 1.09, 1.09], "I": [2.18]}, "height_over_the_clean_face's_outermost_heavy_atom_ang": 3.4, "binding_energy_eV": {"r²SCAN": 284.27, "RPBE": 284.25, "PBEsol": 284.29}, "shifts": [{"from": "free CH3I's C bonded to 3 H and I", "eV": {"r²SCAN": -2.53, "RPBE": -2.67, "PBEsol": -2.44}, "initial-state_part_in_r²SCAN_eV": 1.01, "final-state_part_in_r²SCAN_eV": -3.54}], "in_r²SCAN": {"bader_charge_without_and_with_the_hole_e": [-0.23, -1.17], "species'_gain_of_bader_electrons_with_the_hole": 0.93, "correction_for_the_hole's_images_already_included_eV": -0.01}}, {"line": "Cu 2p3/2", "atom": "Cu3", "which_is": "surface Cu bonded to 9 Cu, and to I of the species", "atoms_like_it_with_itself": 2, "bond_lengths_ang": {"Cu": "2.50 to 2.57", "species I": [2.79]}, "height_over_the_clean_face's_outermost_heavy_atom_ang": 0.0, "binding_energy_eV": {"r²SCAN": 932.69, "RPBE": 932.69, "PBEsol": 932.69}, "shifts": [{"from": "the substrate's own line", "eV": {"r²SCAN": -0.11, "RPBE": -0.12, "PBEsol": -0.12}, "initial-state_part_in_r²SCAN_eV": -0.21, "final-state_part_in_r²SCAN_eV": 0.1}], "in_r²SCAN": {"bader_charge_without_and_with_the_hole_e": [0.03, 0.53], "correction_for_the_hole's_images_already_included_eV": 0.0}}], "agreement_of_the_functionals": {"shifts_whose_sign_they_agree_on": 3, "shifts_whose_sign_they_disagree_on": 0, "their_mean_span": "0.18 eV, or 14% of the shifts' mean size"}, "clean_face's_top_atoms'_binding_energies_in_r²SCAN_eV": ["Cu bonded to 9 Cu, 0.0 Å deep: 932.48", "Cu bonded to 12 Cu, 2.0 Å deep: 932.77"], "structure": {"about": "In Å, with z along the outward normal. The atoms with lines are numbered, and the rest of the species and the slab's nearest atoms follow.", "cell_ang": [[10.07, 0.0, 0.0], [-5.035, 8.721, 0.0], [0.0, 0.0, 21.0]], "atoms": ["I1 0.00 0.00 0.00", "C2 0.16 -1.98 0.90", "Cu3 -1.33 -0.23 -2.44", "H -0.14 -1.87 1.94", "H -0.50 -2.62 0.33", "H 1.20 -2.27 0.79", "Cu -2.56 0.50 -4.49", "Cu -3.84 -0.22 -2.48", "Cu -1.31 -1.67 -4.50", "Cu -2.58 -2.41 -2.48", "Cu -0.05 0.50 -4.50", "Cu -2.58 1.97 -2.48", "Cu -0.06 -2.44 -2.51", "Cu 1.21 -0.23 -2.43", "Cu -0.06 2.00 -2.51", "Cu 2.47 -2.41 -2.49", "Cu -1.32 -4.59 -2.48", "Cu -3.83 -1.68 -4.51", "Cu 1.21 -1.67 -4.50", "Cu -1.31 2.68 -4.52"]}, "run_times": ["the ground state of a slab in VASP, in PBEsol and then RPBE and then r²SCAN (69 atoms): 2,381 s on 16 vCPUs (AMD EPYC).", "a core hole of a slab in VASP, in PBEsol and then RPBE and then r²SCAN, 3 runs (69 atoms): 1,991 to 3,255 s each on 16 vCPUs (AMD EPYC)."]}